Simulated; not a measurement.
{"formula": "CsAcPtO3", "space_group": "C2/m", "property": "spin–orbit splittings at the band edges", "method": {"name": "r²SCAN with spin–orbit coupling", "program": "dft", "known_error": "In our tests on 11 semiconductors with no atom heavier than tellurium, r²SCAN's split-off energies were typically 5% under the measured ones (in Carrier and Wei, arXiv:cond-mat/0403409), while its gaps are usually too narrow, and its spin splittings have had only one test against measurement (Sakano et al., arXiv:1205.3005)."}, "notes": ["The bands, and so the gap, were made self-consistent with spin–orbit coupling, with no atom moved.", "The crystal has an inversion, which with time reversal keeps every level twofold, so no band's spins are split.", "Coordinates of k are in the reciprocal axes of the conventional cell."], "caution": "The crystal's structure or ground state is in some doubt; see the notes after the results.", "structure": {"cell": {"a": 13.985, "b": 4.046, "c": 8.402, "beta": 105.46}, "sites": [["Cs", "4i", 0.1384, 0, 0.0609], ["Pt", "4i", 0.49, 0, 0.7076], ["Ac", "4i", 0.1499, 0, 0.5804], ["O", "4i", 0.0084, 0, 0.3232], ["O", "4i", 0.3353, 0, 0.6244], ["O", "4i", 0.3574, 0, 0.2327]], "relaxed_in": "r²SCAN", "starting_structure": "a calculated one from the Alexandria database"}, "values": {"r²SCAN_gap_without_the_coupling_eV": 0.71, "r²SCAN_gap_with_the_coupling_eV": 0.78, "valence_top_at": "zone-boundary point k = (0.5, 0.5, 0)", "conduction_bottom_at": "zone-boundary point k = (1, 0, 0)", "valence_spin_splitting_meV": 0, "valence_spin_splitting_coefficient_α_eV_Å": 0, "conduction_spin_splitting_meV": 0, "conduction_spin_splitting_coefficient_α_eV_Å": 0}, "ground_state": {"method": "r²SCAN", "program": "dft", "energy_above_hull_meV_per_atom": 30, "magnetic_order": "none"}, "notes_on_the_results": {"notes": ["Without the coupling, neither edge is a threefold level that lies clear of the other bands, so no split-off energy is given.", "The remaining notes are on the crystal's structure and ground state.", "In our tests on compounds of Rh, Ir, Pd, Pt or Au with oxygen or a halogen, so narrow a gap in r²SCAN was typically 45 to 65% narrower than HSE06's, which may itself be too wide."]}, "run_times": {"this_property": ["r²SCAN+SOC single point with band energies (12 atoms, 80 k-points, with a search for the band edges over many further k-points): 10 min on 16 vCPUs (Intel Xeon)."]}}